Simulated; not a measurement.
{"formula": "Ho2SiO4Se", "space_group": "Pbcm", "property": "band gap under pressure", "method": {"name": "r²SCAN, from cells of slightly less and more volume with the shape and atoms relaxed, at 0 K", "program": "our DFT code", "known_error": "In our tests of r²SCAN on nine mostly stiff crystals without moments, the gap's dE/d ln V was on average 1.0 eV from the measured one and its dE/dP 7 meV per GPa, though a soft crystal's error per GPa can be many times that; none of those tests used our PAW files with 4f in the core."}, "notes": ["The remaining notes are on the crystal's structure and ground state.", "Ho is calculated as trivalent, with its 4f electrons held in the core, so their moment and levels are left out. Its PAW file is pslibrary's, regenerated with an added f projector that was set by agreement with VASP.", "The gap in r²SCAN is usually too narrow, but the 4f levels that are left out, above all Pr's and Tb's, can really lie inside a wide gap, and make the real one narrower still."], "caution": "Some of these results are doubtful; see the notes after them.", "structure": {"cell": {"a": 5.971, "b": 6.891, "c": 10.724}, "sites": [["Ho", "4c", 0.1079, 0.25, 0], ["Ho", "4d", 0.3684, 0.5283, 0.25], ["Si", "4c", 0.6125, 0.25, 0], ["O", "8e", 0.2236, 0.5682, 0.0319], ["O", "8e", 0.4451, 0.2407, 0.6208], ["Se", "4d", 0.0756, 0.8731, 0.25]], "relaxed_in": "r²SCAN", "starting_structure": "a calculated one from the Materials Project"}, "values": {"gap_slope_with_pressure_meV_per_GPa": null, "gap_slope_with_log_volume_eV": null, "least_direct_gap_slope_with_log_volume_eV": null, "hydrostatic_bulk_modulus_GPa": 123}, "ground_state": {"method": "r²SCAN", "program": "our DFT code", "energy_above_hull_meV_per_atom": 0, "band_gap_eV": 3.2, "magnetic_order_without_4f_moments": "none"}, "notes_on_the_results": {"notes": ["With 2% less and more volume (steps of 0.02 in ln V), and the shape and atoms relaxed, the pressure changes by +2.59 and −2.33 GPa, which is a bulk modulus of 123 GPa. Each 1% of volume changes a by 0.36%, b by 0.28% and c by 0.36%.", "The r²SCAN gap changes by +69 meV when squeezed and by −137 meV when stretched. Those make no single slope. The squeezed side alone gives a dE/d ln V of −3.45 eV and the stretched side −6.84, and neither counts as a result.", "The least direct gap changes by +69 meV when squeezed and by −120 meV when stretched. Those make no single slope. The squeezed side alone gives a dE/d ln V of −3.45 eV and the stretched side −6.01, and neither counts as a result."]}, "run_times": {"this_property": ["Our DFT code, r²SCAN relaxation in a fixed cell, 6 runs (32 atoms, 90 k-points): from 26 s (3 steps) to 41 s (5 steps) on 16 vCPUs (AMD EPYC), summing to 3.4 min.", "Our DFT code, r²SCAN single point with band energies, 3 runs (32 atoms, 24 k-points, bands at 28 k-points): 12 to 17 s each on 16 vCPUs, summing to 42 s.", "Together these used 65 vCPU-minutes."]}}